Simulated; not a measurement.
{"formula": "K2Ag2GeSe4", "space_group": "Fddd", "property": "electric field gradients and quadrupole couplings", "method": {"name": "r²SCAN+rVV10", "program": "dft", "known_error": "In our tests on 74 crystals, 83 quadrupole couplings of various elements lay typically 10% from the measured ones, and within 25% four times in five, though small ones can be far off."}, "notes": ["The gradients are for atoms at rest. Vzz is the tensor's principal value of largest size. A coupling is the size of eQVzz/h, for the isotope's tabulated quadrupole moment Q (Stone, IAEA, INDC(NDS)-0833, 2021).", "The remaining notes are on the crystal's structure and ground state.", "r²SCAN+rVV10 puts Cu's and Ag's filled d levels too high, so such a compound's gap is typically 0.6 to 1.1 eV too narrow, and can close."], "values": {"sites": {"K": {"Vzz_1e21_V_per_m2": -1.7, "asymmetry": 0.44, "Vzz_axis": "along c", "isotope": "39K", "quadrupole_coupling_size_MHz": 2.47, "highest_NQR_line_MHz": 1.28}, "Ag": {"Vzz_1e21_V_per_m2": -18.3, "asymmetry": 0.3}, "Ge": {"Vzz_1e21_V_per_m2": -1.12, "asymmetry": 0.11, "isotope": "73Ge", "quadrupole_coupling_size_MHz": 5.3, "highest_NQR_line_MHz": 0.883}, "Se": {"Vzz_1e21_V_per_m2": 29.7, "asymmetry": 0.75}}}, "structure": {"origin_choice": 2, "cell": {"a": 6.613, "b": 13.646, "c": 21.678}, "sites": [["K", "16g", 0.125, 0.125, 0.3111], ["Ag", "16g", 0.125, 0.125, 0.552], ["Ge", "8a", 0.125, 0.125, 0.125], ["Se", "32h", 0.07, 0.267, 0.4371]], "relaxed_in": "r²SCAN+rVV10", "starting_structure": "a calculated one from the Materials Project"}, "ground_state": {"method": "r²SCAN+rVV10", "program": "dft", "energy_above_hull_meV_per_atom": 0, "magnetic_order": "none"}, "run_times": {"this_property": ["r²SCAN+rVV10 single point with electric field gradients (18 atoms, 81 k-points): 15 s on 16 vCPUs (AMD EPYC)."]}}